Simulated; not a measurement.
{"formula": "VRu2Ir", "space_group": "P1", "property": "optical response and colour of a metal", "method": {"name": "r²SCAN", "program": "dft", "known_error": "In our tests on 21 metals, its reflectance near 633 nm missed the measured one by 4 percentage points in the median, but by 19 to 28 in copper, TiN and AuAl₂, and in an earlier test by 38 in VN."}, "notes": ["The spectrum is that of independent particles, without local fields or spin–orbit coupling. The free electrons' damping isn't calculated, but taken as 0.1 eV. The transitions between bands are smeared by 0.1 eV, and their lifetimes, which would smooth peaks and dips, are left out.", "A reflectance is a flat surface's at normal incidence, and the colour is that of its mirror reflection in daylight. They and ε are means over polarisations. The film is free-standing and has that mean ε, and the sunlight is AM1.5G. The sphere is far smaller than the wavelength, and a value for a range is a mean over photon energy. The dip is the lowest clear local minimum from 390 to 750 nm, and its place is only rough.", "The lowest plasmon is taken as the first energy at which ε₁ rises through zero with an ε₂ under 2, or under 5 if that zero is sharp. The strongest peak of energy loss can lie far higher. Over 8 eV ε₁ often grazes zero, so the plasmon can be many eV wide, and another zero could have counted. Its energy hasn't been tested against measurement."], "structure": {"cell": {"a": 4.647, "b": 5.075, "c": 5.089, "alpha": 64.71, "beta": 89.89, "gamma": 89.85}, "sites": [["V", "1a", 0, 0, 0], ["V", "1a", 0.3463, 0.2647, 0.2656], ["Ru", "1a", 0.0117, 0.5094, 0.5032], ["Ru", "1a", 0.4985, 0.7584, 0.2608], ["Ru", "1a", 0.8539, 0.0089, 0.5052], ["Ru", "1a", 0.8545, 0.5055, 0.008], ["Ir", "1a", 0.3413, 0.7587, 0.7602], ["Ir", "1a", 0.4987, 0.2569, 0.7635]], "relaxed_in": "r²SCAN", "starting_structure": "a calculated one from the Alexandria database"}, "values": {"unscreened_plasma_energy_of_free_electrons_eV": 4.13, "least_unscreened_plasma_energy_over_polarisations_eV": 3.73, "polarisation_of_plasmon_and_onset": "in the direction in which the crystal conducts best", "lowest_plasmon_eV": 10.73, "interband_onset_eV": null, "reflectance_percent": {"450 nm": 69, "550 nm": 67, "633 nm": 65, "650 nm": 65}, "permittivity_at_633_nm": {"ε1": 7.4, "ε2": 48}, "dip_in_reflectance": {"wavelength_nm": 670, "reflectance_percent": 65}, "interband_ε2": {"0.5 eV": 117, "0.75 eV": 92, "1 eV": 74, "1.25 eV": 59, "1.5 eV": 52, "2 eV": 48, "3 eV": 34, "5 eV": 9.9}, "colour_CIELAB": {"L*": 85, "a*": 0, "b*": -2, "C*": 2}, "sunlight_absorbed_by_an_opaque_piece_percent": 31, "daylight_through_a_10_nm_film_percent": 7, "width_of_hyperbolic_range_eV": 0.0, "absorption_of_a_small_sphere_in_water_um2_per_um3": {"400 to 700 nm": 5.8, "700 to 1350 nm": 2.5}, "mean_interband_ε2_from_800_to_2500_nm": 76}, "ground_state": {"method": "r²SCAN", "program": "dft", "energy_above_hull_meV_per_atom": 31, "magnetic_order": "none"}, "notes_on_the_results": {"notes": ["The free electrons' plasma energy is 4.13 eV (4.5 at 12° from a, 4.1 at 29° from c and 3.7 at 52° from b). The plasmon is given for light polarised in the direction in which the crystal conducts best. That polarisation's ε₁ first rises through zero at 1.58 eV, but with an ε₂ of 46 that is too damped to count as a plasmon. The lowest zero that is sharp, or has little loss, is the plasmon at 10.73 eV.", "For light polarised in the direction in which the crystal conducts best, the ε₂ of the transitions between bands is already over 1 at 0.3 eV, the lowest energy that is looked at, so no onset is given. A clear window, in which it stays under 1 just above the plasmon, is looked for only where the plasmon lies under 5 eV.", "At 633 nm, by axis, ε is −3.2 + 50i at 35° from b, 9.6 + 46i at 17° from a and 16 + 47i at 56° from c. Depending on the polarisation, the reflectance runs from 63 to 68%, a contrast of 5 points.", "The absorption of a small sphere of it in water has no strong, clear peak between 0.5 and 5 eV, but rises to 36 μm² per μm³ by 5 eV. The sphere's plasmon needs ε₁ near −3.5 and a small ε₂.", "From 0.48 eV to 2.40 eV, ε₁ is negative for one polarisation and positive for another. But to count as hyperbolic it has to be larger in size than ε₂ in both, and no such range is 0.05 eV wide. Within that stretch it comes nearest at 2.15 eV, where ε is −7.3 + 48i at 34° from b and 8.5 + 53i at 54° from c.", "The remaining notes are on the crystal's structure and ground state.", "Another structure of this formula, one from OQMD in space group P1 too but with its atoms arranged differently, lies 25 meV per atom below the crystal."]}, "run_times": {"this_property": ["r²SCAN single point with independent-particle optics (8 atoms, 560 k-points, 280-point k-mesh for the optics, 139 bands, k·p interpolation between the k-points): 2.3 min on 16 vCPUs (Intel Xeon)."]}}